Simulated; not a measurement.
{"formula": "MnIrO4", "space_group": "I4_1md", "property": "electric field gradients and quadrupole couplings", "method": {"name": "r²SCAN+U (U = 1.7 eV on Mn)", "program": "dft", "known_error": "These runs use the DFT code's usual PAW data, as the ground state did."}, "notes": ["The gradients are for atoms at rest. Vzz is the tensor's principal value of largest size. A coupling is the size of eQVzz/h, for the isotope's tabulated quadrupole moment Q (Stone, IAEA, INDC(NDS)-0833, 2021). A site's number counts its element's sites in the structure's order.", "Spin–orbit coupling is left out, which can move the gradients at and beside Ir. In our tests it moved some heavy elements' by next to nothing, and Bi's in Bi₂Se₃ by over half.", "The gradients are those of the magnetic state, whose order, uneven filling of the orbitals or slight distortion can give a site a gradient or an asymmetry that the structure's symmetry forbids. Where it makes a site's atoms differ, the largest is given. An NQR line leaves out the hyperfine field of that order, which would split it.", "The gradient at Ir depends on how its open d shell is filled, which spin–orbit coupling, left out here, can change. In our tests on four salts of Fe with nearly degenerate d orbitals, the splittings were mostly 1.6 to 3 times too large.", "The remaining notes are on the crystal's structure and ground state.", "The magnetic orders were compared without spin–orbit coupling, which is strong on Ir, and can change which is lowest.", "r²SCAN+U can choose the wrong magnetic order, or give one to a crystal that really has none."], "caution": "Some of these results are doubtful; see the notes after them.", "structure": {"cell": {"a": 6.347, "c": 6.043}, "sites": [["Mn", "4a", 0, 0, 0], ["Ir", "4a", 0, 0, 0.4971], ["O", "8b", 0, 0.1949, 0.7531], ["O", "8b", 0, 0.1943, 0.2397]], "relaxed_in": "r²SCAN+U (U = 1.7 eV on Mn)", "starting_structure": "a calculated one from the Alexandria database"}, "values": {"sites": {"Mn": {"Vzz_1e21_V_per_m2": -3.26, "asymmetry": 0.83, "isotope": "55Mn", "quadrupole_coupling_size_MHz": 26.0, "highest_NQR_line_MHz": 7.07}, "Ir": {"Vzz_1e21_V_per_m2": -13.6, "asymmetry": 0.49, "Vzz_axis": "along c", "isotope": "191Ir", "quadrupole_coupling_size_MHz": 268, "highest_NQR_line_MHz": 139}, "O1": {"Vzz_1e21_V_per_m2": -9.14, "asymmetry": 0.45, "isotope": "17O", "quadrupole_coupling_size_MHz": 5.66, "highest_NQR_line_MHz": 1.64}, "O2": {"Vzz_1e21_V_per_m2": -11.2, "asymmetry": 0.17, "isotope": "17O", "quadrupole_coupling_size_MHz": 6.95, "highest_NQR_line_MHz": 2.07}}}, "ground_state": {"method": "r²SCAN+U", "program": "dft", "energy_above_hull_meV_per_atom": 16, "magnetic_order": "ferrimagnetic", "kind_of_order_is_decided_in_this_method": false}, "notes_on_the_results": {"notes": ["By Löwdin's projections in the DFT code, Ir's d orbitals hold 6.92 electrons, and dxy + dx²−y² − (dxz + dyz)/2 − dz² is −0.06, with z along the axis of Vzz. These counts move charge from anions to cations, so they compare only between sites with like neighbours, and to about 0.03 electron. A positive imbalance makes Vzz more positive, but uneven p orbitals, which aren't counted, often outweigh it.", "The gradient at Ir is less sure than the known error says.", "At Mn, O1 and O2, a coarser mesh of k-points may change the gradient by up to a quarter, or by 0.04 × 10²¹ V/m² where it is small.", "Where the asymmetry is near 1, Vzz's sign and axis say little.", "The remaining notes are on the crystal's structure and ground state.", "The magnetic order is undecided, since the lowest states are too close to rank with confidence.", "The electrons with a U may settle in several states, and this is the lowest that a search found in this cell.", "The crystal comes out as a metal with its U, which suits insulators: a U favours moments, and an order of charges or orbitals that would open a gap can be missed.", "Spin–orbit coupling takes the ground state's density of states at the Fermi level from 0.31 to 0.40 per eV per atom."]}, "run_times": {"this_property": ["r²SCAN+U single point with electric field gradients (12 atoms, 1,536 k-points, spin-polarised): 3.3 min on 4 vCPUs (Intel Xeon).", "r²SCAN+U single point with electric field gradients on a coarser k-mesh as a check (12 atoms, 9×9×9 k-mesh, spin-polarised): 2.7 min on 4 vCPUs (Intel Xeon).", "r²SCAN+U single point (12 atoms, 9×9×9 k-mesh, spin-polarised): 46 s on 16 vCPUs (AMD EPYC).", "Together these used 36 vCPU-minutes."]}}